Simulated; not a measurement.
{"formula": "TaNbMo2", "space_group": "Fm-3m", "property": "plasma frequency and Fermi velocity", "method": {"name": "r²SCAN", "program": "The DFT code and BoltzTraP2 26.3.1", "known_error": "In our tests on 28 metals, its plasma frequencies missed the measured ones by 13% in the median and were mostly too high, most of all in the magnets Fe and FeSn, at 1.7 and 2.6 times the measured."}, "notes": ["BoltzTraP2 interpolated the bands from 256 irreducible k-points. The sums over the Fermi surface are at 300 K, without spin–orbit coupling. The plasma frequency is Drude's, unscreened. All electrons are taken to have one mean free path λ, which isn't calculated. Correlations that make electrons heavier are left out."], "structure": {"cell": {"a": 6.435}, "sites": [["Ta", "4a", 0, 0, 0], ["Nb", "4b", 0.5, 0.5, 0.5], ["Mo", "8c", 0.25, 0.25, 0.25]], "relaxed_in": "r²SCAN", "starting_structure": "a calculated one from the Alexandria database"}, "values": {"plasma_frequency_eV": 8.08, "rms_fermi_velocity_1e5_m_per_s": 8.69, "resistivity_times_mean_free_path_1e-16_ohm_m2": 6.81}, "ground_state": {"method": "r²SCAN", "program": "dft", "energy_above_hull_meV_per_atom": 3, "magnetic_order": "none"}, "notes_on_the_results": {"notes": ["On their own k-mesh, these sums have 0.55 states per eV and atom at the Fermi level."]}, "run_times": {"this_property": ["r²SCAN single point with band energies, 5 runs (4 atoms, 9×9×9 k-mesh): from 5 s (bands at 47 k-points) to 13 s (bands at 320 k-points) on 4 vCPUs, summing to 37 s.", "BoltzTraP2, band interpolation and Boltzmann transport, 3 runs (4 atoms, 5 bands): from 10 s (256 irreducible k-points) to 13 s (47 irreducible k-points) on 4 vCPUs (AMD EPYC), summing to 35 s.", "Together these used 4.8 vCPU-minutes."]}}